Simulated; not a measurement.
{"material": "an amorphous solid of 25.8% H, 43.4% N, 30.8% Si by atoms, at 2.3 g/cm³", "nominal_atomic_percent": {"H": 25.8, "N": 43.4, "Si": 30.8}, "how_its_cells_were_made": "Learned potentials (NEPs) cooled 6 melts of about 123 atoms (starting temperature 4000 K) at 8.8 K/ps, at the stated density. Of several coolings of each, the amorphous one of lowest energy was annealed by the learned potential PET-MAD. The amorphous ones were 3 from NEP89 and 3 from the NEP fitted to PBEsol. VASP, in r²SCAN+rVV10 without spin, then relaxed each glass's atoms at 0 K. Springs hindered gas molecules from forming while it was hot. The density is an input. So fast a quench leaves far more dangling bonds than a real film has, and the composition may really crystallise or unmix.", "remarks": ["The cells together hold free molecules, which a real film might lose: 1 H3N."], "cell": "Number 3 of 5. One cell's values scatter about the glass's.", "atoms_in_the_cell": {"H": 32, "N": 52, "Si": 37}, "structure": {"method": "A learned potential's quench, last relaxed in r²SCAN+rVV10 by our DFT code.", "cubic_cell_side_angstrom": 10.912, "positions_angstrom": {"H": [[4.99, 2.22, 5.2], [9.61, 2.13, 7.09], [10.76, 0.87, 3.73], [5.37, 6.93, 7.84], [3.52, 3.07, 7.41], [2.18, 2.27, 9.27], [1.13, 7.11, 0.5], [10.22, 2.38, 2.1], [2.2, 6.84, 8.09], [7.57, 0.72, 0.44], [5.0, 8.74, 5.15], [4.13, 4.45, 6.75], [6.09, 6.59, 0.88], [8.69, 2.5, 0.33], [0.5, 0.96, 10.1], [6.0, 6.72, 5.78], [1.34, 3.08, 7.86], [0.83, 8.43, 6.72], [1.64, 1.04, 1.34], [5.39, 4.85, 4.07], [10.34, 4.47, 1.41], [0.69, 5.67, 7.46], [9.66, 5.23, 10.0], [2.27, 4.7, 2.48], [7.55, 1.77, 2.14], [9.83, 1.39, 10.56], [4.55, 5.55, 10.84], [0.35, 10.29, 1.46], [9.69, 3.36, 8.15], [2.37, 7.15, 5.47], [3.0, 6.85, 2.08], [2.53, 6.33, 9.59]], "N": [[1.08, 2.64, 5.25], [1.33, 0.16, 7.08], [6.85, 6.64, 5.25], [6.9, 9.09, 0.6], [7.53, 2.57, 2.76], [8.37, 9.37, 4.18], [0.08, 5.03, 3.87], [9.6, 10.13, 6.69], [7.37, 7.12, 9.57], [4.35, 3.5, 7.03], [0.22, 9.23, 8.92], [6.94, 0.12, 7.15], [6.08, 7.98, 2.94], [2.73, 1.42, 9.32], [8.45, 6.59, 3.15], [5.94, 5.05, 3.24], [8.41, 1.21, 5.02], [7.56, 8.28, 7.17], [9.73, 7.11, 5.39], [9.61, 8.8, 0.27], [2.11, 3.69, 2.47], [10.87, 0.22, 4.52], [1.73, 7.05, 4.69], [6.64, 4.08, 0.77], [4.08, 0.03, 7.12], [8.42, 9.79, 9.24], [5.63, 9.36, 8.92], [9.78, 3.14, 7.14], [5.61, 1.78, 8.84], [8.64, 4.06, 4.66], [8.81, 4.68, 9.9], [9.37, 4.6, 1.68], [5.34, 9.66, 4.91], [4.85, 2.56, 2.55], [2.82, 0.44, 4.68], [10.35, 2.43, 3.1], [4.96, 0.24, 0.28], [6.16, 4.5, 9.05], [5.47, 1.33, 5.0], [0.66, 5.2, 6.56], [1.85, 6.85, 9.04], [2.52, 1.17, 1.82], [10.79, 8.23, 3.01], [2.52, 9.32, 2.77], [7.04, 2.96, 6.72], [1.37, 8.11, 0.5], [10.44, 0.69, 10.15], [2.81, 9.6, 9.34], [6.46, 10.84, 2.67], [4.26, 8.51, 0.52], [8.2, 5.5, 7.3], [4.1, 3.03, 0.04]], "Si": [[8.77, 2.5, 3.91], [1.59, 8.48, 9.6], [8.05, 8.54, 10.41], [10.85, 8.87, 1.44], [1.32, 0.79, 5.44], [8.33, 3.93, 0.48], [9.34, 5.11, 3.34], [6.49, 10.73, 0.93], [5.19, 0.98, 3.16], [6.62, 9.46, 3.71], [6.78, 6.53, 3.56], [0.34, 6.16, 5.16], [2.75, 0.09, 8.23], [4.35, 1.44, 10.01], [5.77, 7.97, 1.23], [5.44, 0.09, 8.22], [8.21, 6.95, 6.29], [9.97, 9.99, 9.9], [4.3, 0.02, 5.48], [7.01, 1.37, 6.01], [5.29, 4.29, 10.6], [6.21, 3.61, 2.37], [5.8, 3.21, 7.95], [7.61, 5.49, 8.97], [9.33, 7.92, 3.86], [3.35, 2.69, 1.64], [8.13, 9.85, 7.56], [0.28, 9.69, 7.25], [3.09, 0.04, 2.99], [6.34, 7.93, 8.36], [8.32, 4.04, 6.36], [0.62, 3.51, 6.65], [4.39, 9.83, 10.08], [9.33, 10.63, 5.05], [0.8, 3.43, 3.65], [1.37, 8.74, 4.16], [2.92, 8.23, 1.53]]}}, "density": {"method": "It's an input.", "g_per_cm3": 2.3}, "pressure": {"method": "The static pressure at that density, in r²SCAN+rVV10 by our DFT code.", "known_error": "It was within 1.5 GPa of VASP's in 19 films. It depends on the quench, and isn't a prediction of a deposited film's stress.", "gpa": -1.5}, "thermal_conductivity": {"method": "Calculated by the harmonic theory of Allen and Feldman, in r²SCAN+rVV10 without spin, by our plane-wave PAW DFT code. That relaxed the cell's atoms again at its volume, to 0.003 eV/Å, and found its force constants by perturbation theory, at 500 eV and the k-point (¼, ¼, ¼). They were interpolated to 4×4×4 wavevectors, with the long-ranged forces of the Born charges. A mode's diffusivity sums its couplings to the others by the heat flux, and we gave that sum's delta function a Gaussian's standard deviation of 1.8 meV, which is four spacings of the lower half of the modes. The modes have Bose–Einstein statistics, and the structure is frozen at every temperature. Anharmonicity, the long free paths of sound waves, any electrons' heat and a film's interfaces are left out.", "known_error": "It failed its check, and can read far too low. For 17 films of silicon nitride, silicon and carbon at room temperature, it gave a median 0.7 of the measured value, and 0.4 to 1.0 for eight in ten. It told them apart no better than one constant does. Hydrogenated silicon came out at a third of the measured value, and a bulk diamond-like carbon at under a tenth. Three carbon films read 0.8 to 1.5 at room temperature, and 0.4 to 0.9 at 100 K.", "cautions": ["Some of these results are doubtful; see the notes after them."], "at_300_k_w_per_m_k": 0.949, "along_x_y_and_z_at_300_k_w_per_m_k": [0.923, 0.89, 1.03], "by_temperature_w_per_m_k": {"100 K": 0.372, "150 K": 0.58, "200 K": 0.739, "250 K": 0.858, "300 K": 0.949, "400 K": 1.07, "500 K": 1.15, "600 K": 1.19}, "notes_on_the_results": {"cautions": ["In this cell, halving or doubling the Gaussian changes the value at 100 K by 11%."]}}, "dielectric_response": {"method": "Perturbation theory in r²SCAN+rVV10 by our DFT code, on a shifted 2×2×2 mesh, with the ions' part from the harmonic modes at Γ. One soft mode can dominate that part in a cell.", "known_error": "These weren't checked against measurements, and defect levels in a quenched cell's gap can inflate them. In 16 cells the electronic constant was a median 7% above that of a method in VASP, and the static one 11%.", "electronic_dielectric_constant": 3.61, "static_dielectric_constant": 6.88, "mean_born_charges_e": {"H": 0.08, "N": -2.18, "Si": 2.99}}, "notes_on_the_results": {"remarks": ["One melt gave no relaxation. The relaxation stalled."]}, "run_times": ["r²SCAN+rVV10 relaxation, perturbation theory with a field and Allen–Feldman sums in our DFT code (121 atoms): 684 s on 16 vCPUs (AMD EPYC)."]}